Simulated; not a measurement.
{"formula": "SrMgAgAu2", "space_group": "I-4m2", "property": "Bader charges", "method": {"name": "r²SCAN, with Bader's analysis of the density", "program": "our DFT code", "known_error": "In our tests on over 100 crystals, our DFT code's and VASP's mean charges of an element differed by 0.01 e in the median, and by about 0.3 e at most, in perchlorates, where our DFT code's match a calculation with all the electrons."}, "notes": ["A Bader charge is not an oxidation state: in a salt it's usually smaller, and in an alloy it also counts how the atoms share the space.", "Our own script averages the atoms' charges, and gives any maximum of the density on a bond between two like atoms of a non-metal or metalloid to those atoms.", "Electrons between the atoms, as in an electride, count as an atom's unless the density has a maximum there.", "The values leave out spin–orbit coupling."], "values": {"mean_charges_e": {"Sr": 1.44, "Mg": 1.53, "Ag": -0.44, "Au": -1.26}, "mean_basin_volumes_Å3": {"Sr": 19.2, "Mg": 7.2, "Ag": 25.0, "Au": 31.7}}, "structure": {"cell": {"a": 4.197, "c": 13.032}, "sites": [["Sr", "2a", 0, 0, 0], ["Mg", "2c", 0, 0.5, 0.25], ["Ag", "2d", 0, 0.5, 0.75], ["Au", "4e", 0, 0, 0.3931]], "relaxed_in": "r²SCAN", "starting_structure": "a calculated one from the Alexandria database"}, "ground_state": {"method": "r²SCAN", "program": "our DFT code", "energy_above_hull_meV_per_atom": 25, "magnetic_order": "none"}, "run_times": {"this_property": ["Our DFT code, r²SCAN single point with Bader charges (5 atoms, 800 k-points): 20 s on 4 vCPUs (AMD EPYC)."]}}